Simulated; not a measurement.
{"series": "C crossing amorphous conductors", "what_changes": "the host", "about": "These values are gathered from the members' own records, and the series may have further members that aren't given here. A pair of members is compared in the methods that have both. The methods disagree on it if two put it in opposite orders, each by more than any stated margin, and it's otherwise too close to tell if one is within that margin. Signs are counted likewise. A percentage is null where the mean size is within the margin. Agreement between methods doesn't show that they're right.", "quantities": [{"quantity": "the solution energy at a cell's lowest site, from the element's gas (or diamond, or α-boron), in eV", "methods_and_checks": [{"for": ["amorphous Al₆₀Ti₄₀", "amorphous Ir₄₅Ta₅₅", "amorphous MoN", "amorphous Mo₂C", "amorphous Ru₃₇Ta₃₇N₂₆", "amorphous Ru₅₀Ta₅₀", "amorphous Ru₇₀Ta₃₀", "amorphous Ru₇₂B₂₈", "amorphous Ru₈₀P₂₀", "amorphous TaC", "amorphous TaN", "amorphous Ta₂N", "amorphous Ta₃₆Si₁₄N₅₀", "amorphous Ta₄N", "amorphous Ta₄N₅", "amorphous Ta₅₀C₂₅N₂₅", "amorphous Ta₅₀N₃₂O₁₈", "amorphous Ta₅₀Si₂₀N₃₀", "amorphous Ta₇₅Si₂₅", "amorphous TiN", "amorphous TiSi", "amorphous Ti₃₅Al₁₅N₅₀", "amorphous Ti₃₅Si₂₂N₄₃", "amorphous Ti₄₂C₁₇N₄₁", "amorphous Ti₄₂Si₈N₅₀", "amorphous Ti₄₇N₃₃O₂₀", "amorphous WN", "amorphous WSi₂", "amorphous W₂C", "amorphous W₂N", "amorphous W₃₆Si₁₄N₅₀", "amorphous W₄N", "amorphous W₆₄B₂₀N₁₆"], "about": "Plane-wave PAW DFT in VASP 6.6.1, as means over periodic cells of 100 to 120 atoms that learned potentials quenched. The learned potential PET-MAD-S 1.6 mapped the guest's sites and hops. r²SCAN chose among them, and relaxed the lowest site and the highest saddle. PBEsol and RPBE are single points on those structures, scaled to their own volumes of the host, and may themselves prefer others. No value includes vibrations, and the search can miss a lower site or chain. Between the cells of one glass, the activation energy of diffusion has a standard deviation of about 15%. The solution energy's is 0.06 eV for H in alloys and 0.2 eV in nitrides and carbides (of a typical 0.4 eV), 0.2 to 0.3 eV for N, O and F (about 10%), 0.3 to 0.4 eV for B, C and Cl (35 to 50%), and 0.2, 0.45 and 0.7 eV for He, S and Ar (about 20%). Br's is 0.7 eV, as large as its typical value. A smaller difference between two hosts may be chance. This sort of case hasn't been checked against measurements. For H in metallic glasses, the same calculation mostly gave barriers that were too high, by 30 to 80%, and too low a D."}, {"for": ["amorphous Co₂₀Fe₆₀B₂₀", "amorphous Co₅₀Ti₅₀", "amorphous Co₅₅W₄₅", "amorphous Co₆₉W₁₄P₁₇"], "about": "Plane-wave PAW DFT in VASP 6.6.1, as means over periodic cells of 100 to 120 atoms that learned potentials quenched. The learned potential PET-OMat-S 1.0 mapped the guest's sites and hops. PBEsol chose among them, and relaxed the lowest site and the highest saddle. r²SCAN and RPBE are single points on those structures, scaled to their own volumes of the host, and may themselves prefer others. r²SCAN overstates this host's moments. No value includes vibrations, and the search can miss a lower site or chain. Between the cells of one glass, the activation energy of diffusion has a standard deviation of about 15%. The solution energy's is 0.06 eV for H in alloys and 0.2 eV in nitrides and carbides (of a typical 0.4 eV), 0.2 to 0.3 eV for N, O and F (about 10%), 0.3 to 0.4 eV for B, C and Cl (35 to 50%), and 0.2, 0.45 and 0.7 eV for He, S and Ar (about 20%). Br's is 0.7 eV, as large as its typical value. A smaller difference between two hosts may be chance. This sort of case hasn't been checked against measurements. For H in metallic glasses, the same calculation mostly gave barriers that were too high, by 30 to 80%, and too low a D."}, {"for": ["amorphous Ni₈₀P₂₀"], "about": "Plane-wave PAW DFT in VASP 6.6.1, as means over periodic cells of 100 to 120 atoms that learned potentials quenched. The learned potential PET-MAD-S 1.6 mapped the guest's sites and hops. PBEsol chose among them, and relaxed the lowest site and the highest saddle. r²SCAN and RPBE are single points on those structures, scaled to their own volumes of the host, and may themselves prefer others. r²SCAN overstates this host's moments. No value includes vibrations, and the search can miss a lower site or chain. Between the cells of one glass, the activation energy of diffusion has a standard deviation of about 15%. The solution energy's is 0.06 eV for H in alloys and 0.2 eV in nitrides and carbides (of a typical 0.4 eV), 0.2 to 0.3 eV for N, O and F (about 10%), 0.3 to 0.4 eV for B, C and Cl (35 to 50%), and 0.2, 0.45 and 0.7 eV for He, S and Ar (about 20%). Br's is 0.7 eV, as large as its typical value. A smaller difference between two hosts may be chance. This sort of case hasn't been checked against measurements. For H in metallic glasses, the same calculation mostly gave barriers that were too high, by 30 to 80%, and too low a D."}], "members": [{"member": "amorphous Al₆₀Ti₄₀", "r²SCAN": -1.18, "PBEsol": -1.12, "RPBE": -1.05}, {"member": "amorphous Co₂₀Fe₆₀B₂₀"}, {"member": "amorphous Co₅₀Ti₅₀"}, {"member": "amorphous Co₅₅W₄₅"}, {"member": "amorphous Co₆₉W₁₄P₁₇"}, {"member": "amorphous Ir₄₅Ta₅₅", "r²SCAN": -1.44, "PBEsol": -1.42, "RPBE": -1.36}, {"member": "amorphous MoN", "note": "The mean activation energies are over only 2 of the 3 cells. Its record lists doubts.", "r²SCAN": 0.14, "PBEsol": 0.11, "RPBE": 0.21}, {"member": "amorphous Mo₂C", "note": "The chain is one on which the added C atom itself travels. Trading places with the host's own C wasn't searched, and may be easier. Its record lists doubts.", "r²SCAN": -0.32, "PBEsol": -0.39, "RPBE": -0.3}, {"member": "amorphous Ni₈₀P₂₀"}, {"member": "amorphous Ru₃₇Ta₃₇N₂₆", "note": "Its record lists doubts.", "r²SCAN": -0.38, "PBEsol": -0.45, "RPBE": -0.36}, {"member": "amorphous Ru₅₀Ta₅₀", "r²SCAN": -0.94, "PBEsol": -0.93, "RPBE": -0.86}, {"member": "amorphous Ru₇₀Ta₃₀", "r²SCAN": -0.2, "PBEsol": -0.26, "RPBE": -0.18}, {"member": "amorphous Ru₇₂B₂₈", "note": "Its record lists doubts.", "r²SCAN": 0.3, "PBEsol": 0.19, "RPBE": 0.28}, {"member": "amorphous Ru₈₀P₂₀", "r²SCAN": 0.53, "PBEsol": 0.41, "RPBE": 0.47}, {"member": "amorphous TaC", "note": "The chain is one on which the added C atom itself travels. Trading places with the host's own C wasn't searched, and may be easier. Its record lists doubts.", "r²SCAN": -0.41, "PBEsol": -0.36, "RPBE": -0.3}, {"member": "amorphous TaN", "note": "The mean activation energies are over only 2 of the 3 cells. Its record lists doubts.", "r²SCAN": -0.99, "PBEsol": -0.87, "RPBE": -0.86}, {"member": "amorphous Ta₂N", "note": "Its record lists doubts.", "r²SCAN": -1.42, "PBEsol": -1.36, "RPBE": -1.27}, {"member": "amorphous Ta₃₆Si₁₄N₅₀", "note": "Its record lists doubts.", "r²SCAN": -0.27, "PBEsol": 0.03, "RPBE": -0.09}, {"member": "amorphous Ta₄N", "note": "Its record lists doubts.", "r²SCAN": -1.69, "PBEsol": -1.6, "RPBE": -1.52}, {"member": "amorphous Ta₄N₅", "note": "Its record lists doubts.", "r²SCAN": -0.68, "PBEsol": -0.48, "RPBE": -0.6}, {"member": "amorphous Ta₅₀C₂₅N₂₅", "note": "The chain is one on which the added C atom itself travels. Trading places with the host's own C wasn't searched, and may be easier. Its record lists doubts.", "r²SCAN": -0.44, "PBEsol": -0.36, "RPBE": -0.28}, {"member": "amorphous Ta₅₀N₃₂O₁₈", "note": "The mean activation energies are over only 2 of the 3 cells. Its record lists doubts.", "r²SCAN": -1.1, "PBEsol": -0.97, "RPBE": -0.95}, {"member": "amorphous Ta₅₀Si₂₀N₃₀", "note": "Its record lists doubts.", "r²SCAN": -0.56, "PBEsol": -0.51, "RPBE": -0.46}, {"member": "amorphous Ta₇₅Si₂₅", "note": "Its record lists doubts.", "r²SCAN": -1.79, "PBEsol": -1.72, "RPBE": -1.68}, {"member": "amorphous TiN", "note": "The mean activation energies are over only 1 of the 2 cells. Its record lists doubts.", "r²SCAN": -0.71, "PBEsol": -0.35, "RPBE": -0.47}, {"member": "amorphous TiSi", "note": "Its record lists doubts.", "r²SCAN": -0.79, "PBEsol": -0.75, "RPBE": -0.7}, {"member": "amorphous Ti₃₅Al₁₅N₅₀", "note": "Its record lists doubts.", "r²SCAN": -0.65, "PBEsol": -0.38, "RPBE": -0.39}, {"member": "amorphous Ti₃₅Si₂₂N₄₃", "note": "Its record lists doubts.", "r²SCAN": -0.38, "PBEsol": -0.12, "RPBE": -0.21}, {"member": "amorphous Ti₄₂C₁₇N₄₁", "note": "The chain is one on which the added C atom itself travels. Trading places with the host's own C wasn't searched, and may be easier. Its record lists doubts.", "r²SCAN": 0.1, "PBEsol": 0.28, "RPBE": 0.18}, {"member": "amorphous Ti₄₂Si₈N₅₀", "note": "Its record lists doubts.", "r²SCAN": -0.62, "PBEsol": -0.52, "RPBE": -0.4}, {"member": "amorphous Ti₄₇N₃₃O₂₀", "note": "Its record lists doubts.", "r²SCAN": -1.21, "PBEsol": -0.91, "RPBE": -0.83}, {"member": "amorphous WN", "note": "Its record lists doubts.", "r²SCAN": 0.01, "PBEsol": 0.12, "RPBE": 0.06}, {"member": "amorphous WSi₂", "note": "Its record lists doubts.", "r²SCAN": 0.37, "PBEsol": 0.33, "RPBE": 0.34}, {"member": "amorphous W₂C", "note": "The chain is one on which the added C atom itself travels. Trading places with the host's own C wasn't searched, and may be easier. Its record lists doubts.", "r²SCAN": -0.16, "PBEsol": -0.18, "RPBE": -0.15}, {"member": "amorphous W₂N", "note": "Its record lists doubts.", "r²SCAN": -0.96, "PBEsol": -1.05, "RPBE": -0.93}, {"member": "amorphous W₃₆Si₁₄N₅₀", "note": "The mean activation energies are over only 2 of the 3 cells. Its record lists doubts.", "r²SCAN": -0.17, "PBEsol": 0.07, "RPBE": 0.02}, {"member": "amorphous W₄N", "note": "Its record lists doubts.", "r²SCAN": -0.84, "PBEsol": -0.93, "RPBE": -0.77}, {"member": "amorphous W₆₄B₂₀N₁₆", "note": "Its record lists doubts.", "r²SCAN": -0.36, "PBEsol": -0.5, "RPBE": -0.34}]}, {"quantity": "the activation energy of permeation: the highest saddle on the lowest endless chain, from the element's gas (or diamond, or α-boron), in eV", "methods_and_checks": [{"for": ["amorphous Al₆₀Ti₄₀", "amorphous Ir₄₅Ta₅₅", "amorphous MoN", "amorphous Mo₂C", "amorphous Ru₃₇Ta₃₇N₂₆", "amorphous Ru₅₀Ta₅₀", "amorphous Ru₇₀Ta₃₀", "amorphous Ru₇₂B₂₈", "amorphous Ru₈₀P₂₀", "amorphous TaC", "amorphous TaN", "amorphous Ta₂N", "amorphous Ta₃₆Si₁₄N₅₀", "amorphous Ta₄N", "amorphous Ta₄N₅", "amorphous Ta₅₀C₂₅N₂₅", "amorphous Ta₅₀N₃₂O₁₈", "amorphous Ta₅₀Si₂₀N₃₀", "amorphous Ta₇₅Si₂₅", "amorphous TiN", "amorphous TiSi", "amorphous Ti₃₅Al₁₅N₅₀", "amorphous Ti₃₅Si₂₂N₄₃", "amorphous Ti₄₂C₁₇N₄₁", "amorphous Ti₄₂Si₈N₅₀", "amorphous Ti₄₇N₃₃O₂₀", "amorphous WN", "amorphous WSi₂", "amorphous W₂C", "amorphous W₂N", "amorphous W₃₆Si₁₄N₅₀", "amorphous W₄N", "amorphous W₆₄B₂₀N₁₆"], "about": "Plane-wave PAW DFT in VASP 6.6.1, as means over periodic cells of 100 to 120 atoms that learned potentials quenched. The learned potential PET-MAD-S 1.6 mapped the guest's sites and hops. r²SCAN chose among them, and relaxed the lowest site and the highest saddle. PBEsol and RPBE are single points on those structures, scaled to their own volumes of the host, and may themselves prefer others. No value includes vibrations, and the search can miss a lower site or chain. Between the cells of one glass, the activation energy of diffusion has a standard deviation of about 15%. The solution energy's is 0.06 eV for H in alloys and 0.2 eV in nitrides and carbides (of a typical 0.4 eV), 0.2 to 0.3 eV for N, O and F (about 10%), 0.3 to 0.4 eV for B, C and Cl (35 to 50%), and 0.2, 0.45 and 0.7 eV for He, S and Ar (about 20%). Br's is 0.7 eV, as large as its typical value. A smaller difference between two hosts may be chance. This sort of case hasn't been checked against measurements. For H in metallic glasses, the same calculation mostly gave barriers that were too high, by 30 to 80%, and too low a D."}, {"for": ["amorphous Co₂₀Fe₆₀B₂₀", "amorphous Co₅₀Ti₅₀", "amorphous Co₅₅W₄₅", "amorphous Co₆₉W₁₄P₁₇"], "about": "Plane-wave PAW DFT in VASP 6.6.1, as means over periodic cells of 100 to 120 atoms that learned potentials quenched. The learned potential PET-OMat-S 1.0 mapped the guest's sites and hops. PBEsol chose among them, and relaxed the lowest site and the highest saddle. r²SCAN and RPBE are single points on those structures, scaled to their own volumes of the host, and may themselves prefer others. r²SCAN overstates this host's moments. No value includes vibrations, and the search can miss a lower site or chain. Between the cells of one glass, the activation energy of diffusion has a standard deviation of about 15%. The solution energy's is 0.06 eV for H in alloys and 0.2 eV in nitrides and carbides (of a typical 0.4 eV), 0.2 to 0.3 eV for N, O and F (about 10%), 0.3 to 0.4 eV for B, C and Cl (35 to 50%), and 0.2, 0.45 and 0.7 eV for He, S and Ar (about 20%). Br's is 0.7 eV, as large as its typical value. A smaller difference between two hosts may be chance. This sort of case hasn't been checked against measurements. For H in metallic glasses, the same calculation mostly gave barriers that were too high, by 30 to 80%, and too low a D."}, {"for": ["amorphous Ni₈₀P₂₀"], "about": "Plane-wave PAW DFT in VASP 6.6.1, as means over periodic cells of 100 to 120 atoms that learned potentials quenched. The learned potential PET-MAD-S 1.6 mapped the guest's sites and hops. PBEsol chose among them, and relaxed the lowest site and the highest saddle. r²SCAN and RPBE are single points on those structures, scaled to their own volumes of the host, and may themselves prefer others. r²SCAN overstates this host's moments. No value includes vibrations, and the search can miss a lower site or chain. Between the cells of one glass, the activation energy of diffusion has a standard deviation of about 15%. The solution energy's is 0.06 eV for H in alloys and 0.2 eV in nitrides and carbides (of a typical 0.4 eV), 0.2 to 0.3 eV for N, O and F (about 10%), 0.3 to 0.4 eV for B, C and Cl (35 to 50%), and 0.2, 0.45 and 0.7 eV for He, S and Ar (about 20%). Br's is 0.7 eV, as large as its typical value. A smaller difference between two hosts may be chance. This sort of case hasn't been checked against measurements. For H in metallic glasses, the same calculation mostly gave barriers that were too high, by 30 to 80%, and too low a D."}], "members": [{"member": "amorphous Al₆₀Ti₄₀", "r²SCAN": 0.84, "PBEsol": 0.92, "RPBE": 0.82}, {"member": "amorphous Co₂₀Fe₆₀B₂₀"}, {"member": "amorphous Co₅₀Ti₅₀"}, {"member": "amorphous Co₅₅W₄₅"}, {"member": "amorphous Co₆₉W₁₄P₁₇"}, {"member": "amorphous Ir₄₅Ta₅₅", "r²SCAN": 1.38, "PBEsol": 1.29, "RPBE": 1.26}, {"member": "amorphous MoN", "note": "The mean activation energies are over only 2 of the 3 cells. Its record lists doubts.", "r²SCAN": 3.15, "PBEsol": 2.97, "RPBE": 3.03}, {"member": "amorphous Mo₂C", "note": "The chain is one on which the added C atom itself travels. Trading places with the host's own C wasn't searched, and may be easier. Its record lists doubts.", "r²SCAN": 2.38, "PBEsol": 2.28, "RPBE": 2.21}, {"member": "amorphous Ni₈₀P₂₀"}, {"member": "amorphous Ru₃₇Ta₃₇N₂₆", "note": "Its record lists doubts.", "r²SCAN": 1.72, "PBEsol": 1.61, "RPBE": 1.56}, {"member": "amorphous Ru₅₀Ta₅₀", "r²SCAN": 0.99, "PBEsol": 1.02, "RPBE": 0.93}, {"member": "amorphous Ru₇₀Ta₃₀", "r²SCAN": 1.13, "PBEsol": 1.03, "RPBE": 1.01}, {"member": "amorphous Ru₇₂B₂₈", "note": "Its record lists doubts.", "r²SCAN": 2.01, "PBEsol": 1.94, "RPBE": 1.83}, {"member": "amorphous Ru₈₀P₂₀", "r²SCAN": 1.91, "PBEsol": 1.88, "RPBE": 1.74}, {"member": "amorphous TaC", "note": "The chain is one on which the added C atom itself travels. Trading places with the host's own C wasn't searched, and may be easier. Its record lists doubts.", "r²SCAN": 2.82, "PBEsol": 2.75, "RPBE": 2.66}, {"member": "amorphous TaN", "note": "The mean activation energies are over only 2 of the 3 cells. Its record lists doubts.", "r²SCAN": 3.42, "PBEsol": 3.32, "RPBE": 3.23}, {"member": "amorphous Ta₂N", "note": "Its record lists doubts.", "r²SCAN": 1.32, "PBEsol": 1.29, "RPBE": 1.24}, {"member": "amorphous Ta₃₆Si₁₄N₅₀", "note": "Its record lists doubts.", "r²SCAN": 2.99, "PBEsol": 2.96, "RPBE": 2.82}, {"member": "amorphous Ta₄N", "note": "Its record lists doubts.", "r²SCAN": 0.81, "PBEsol": 0.9, "RPBE": 0.79}, {"member": "amorphous Ta₄N₅", "note": "Its record lists doubts.", "r²SCAN": 3.51, "PBEsol": 3.32, "RPBE": 3.29}, {"member": "amorphous Ta₅₀C₂₅N₂₅", "note": "The chain is one on which the added C atom itself travels. Trading places with the host's own C wasn't searched, and may be easier. Its record lists doubts.", "r²SCAN": 2.91, "PBEsol": 2.74, "RPBE": 2.71}, {"member": "amorphous Ta₅₀N₃₂O₁₈", "note": "The mean activation energies are over only 2 of the 3 cells. Its record lists doubts.", "r²SCAN": 2.34, "PBEsol": 2.47, "RPBE": 2.28}, {"member": "amorphous Ta₅₀Si₂₀N₃₀", "note": "Its record lists doubts.", "r²SCAN": 2.16, "PBEsol": 2.09, "RPBE": 2.02}, {"member": "amorphous Ta₇₅Si₂₅", "note": "Its record lists doubts.", "r²SCAN": 0.83, "PBEsol": 0.86, "RPBE": 0.8}, {"member": "amorphous TiN", "note": "The mean activation energies are over only 1 of the 2 cells. Its record lists doubts.", "r²SCAN": 3.28, "PBEsol": 3.34, "RPBE": 3.05}, {"member": "amorphous TiSi", "note": "Its record lists doubts.", "r²SCAN": 1.5, "PBEsol": 1.47, "RPBE": 1.41}, {"member": "amorphous Ti₃₅Al₁₅N₅₀", "note": "Its record lists doubts.", "r²SCAN": 2.85, "PBEsol": 2.71, "RPBE": 2.71}, {"member": "amorphous Ti₃₅Si₂₂N₄₃", "note": "Its record lists doubts.", "r²SCAN": 2.33, "PBEsol": 2.42, "RPBE": 2.26}, {"member": "amorphous Ti₄₂C₁₇N₄₁", "note": "The chain is one on which the added C atom itself travels. Trading places with the host's own C wasn't searched, and may be easier. Its record lists doubts.", "r²SCAN": 3.26, "PBEsol": 3.18, "RPBE": 3.12}, {"member": "amorphous Ti₄₂Si₈N₅₀", "note": "Its record lists doubts.", "r²SCAN": 2.92, "PBEsol": 2.9, "RPBE": 2.94}, {"member": "amorphous Ti₄₇N₃₃O₂₀", "note": "Its record lists doubts.", "r²SCAN": 3.48, "PBEsol": 3.57, "RPBE": 3.27}, {"member": "amorphous WN", "note": "Its record lists doubts.", "r²SCAN": 3.52, "PBEsol": 3.35, "RPBE": 3.21}, {"member": "amorphous WSi₂", "note": "Its record lists doubts.", "r²SCAN": 2.49, "PBEsol": 2.41, "RPBE": 2.3}, {"member": "amorphous W₂C", "note": "The chain is one on which the added C atom itself travels. Trading places with the host's own C wasn't searched, and may be easier. Its record lists doubts.", "r²SCAN": 2.38, "PBEsol": 2.31, "RPBE": 2.22}, {"member": "amorphous W₂N", "note": "Its record lists doubts.", "r²SCAN": 2.04, "PBEsol": 1.97, "RPBE": 1.91}, {"member": "amorphous W₃₆Si₁₄N₅₀", "note": "The mean activation energies are over only 2 of the 3 cells. Its record lists doubts.", "r²SCAN": 3.33, "PBEsol": 3.12, "RPBE": 3.13}, {"member": "amorphous W₄N", "note": "Its record lists doubts.", "PBEsol": 1.54, "RPBE": 1.49}, {"member": "amorphous W₆₄B₂₀N₁₆", "note": "Its record lists doubts.", "r²SCAN": 2.36, "PBEsol": 2.31, "RPBE": 2.21}]}, {"quantity": "the activation energy of diffusion: the highest saddle on the lowest endless chain, over the lowest site, in eV", "methods_and_checks": [{"for": ["amorphous Al₆₀Ti₄₀", "amorphous Ir₄₅Ta₅₅", "amorphous MoN", "amorphous Mo₂C", "amorphous Ru₃₇Ta₃₇N₂₆", "amorphous Ru₅₀Ta₅₀", "amorphous Ru₇₀Ta₃₀", "amorphous Ru₇₂B₂₈", "amorphous Ru₈₀P₂₀", "amorphous TaC", "amorphous TaN", "amorphous Ta₂N", "amorphous Ta₃₆Si₁₄N₅₀", "amorphous Ta₄N", "amorphous Ta₄N₅", "amorphous Ta₅₀C₂₅N₂₅", "amorphous Ta₅₀N₃₂O₁₈", "amorphous Ta₅₀Si₂₀N₃₀", "amorphous Ta₇₅Si₂₅", "amorphous TiN", "amorphous TiSi", "amorphous Ti₃₅Al₁₅N₅₀", "amorphous Ti₃₅Si₂₂N₄₃", "amorphous Ti₄₂C₁₇N₄₁", "amorphous Ti₄₂Si₈N₅₀", "amorphous Ti₄₇N₃₃O₂₀", "amorphous WN", "amorphous WSi₂", "amorphous W₂C", "amorphous W₂N", "amorphous W₃₆Si₁₄N₅₀", "amorphous W₄N", "amorphous W₆₄B₂₀N₁₆"], "about": "Plane-wave PAW DFT in VASP 6.6.1, as means over periodic cells of 100 to 120 atoms that learned potentials quenched. The learned potential PET-MAD-S 1.6 mapped the guest's sites and hops. r²SCAN chose among them, and relaxed the lowest site and the highest saddle. PBEsol and RPBE are single points on those structures, scaled to their own volumes of the host, and may themselves prefer others. No value includes vibrations, and the search can miss a lower site or chain. Between the cells of one glass, the activation energy of diffusion has a standard deviation of about 15%. The solution energy's is 0.06 eV for H in alloys and 0.2 eV in nitrides and carbides (of a typical 0.4 eV), 0.2 to 0.3 eV for N, O and F (about 10%), 0.3 to 0.4 eV for B, C and Cl (35 to 50%), and 0.2, 0.45 and 0.7 eV for He, S and Ar (about 20%). Br's is 0.7 eV, as large as its typical value. A smaller difference between two hosts may be chance. This sort of case hasn't been checked against measurements. For H in metallic glasses, the same calculation mostly gave barriers that were too high, by 30 to 80%, and too low a D."}, {"for": ["amorphous Co₂₀Fe₆₀B₂₀", "amorphous Co₅₀Ti₅₀", "amorphous Co₅₅W₄₅", "amorphous Co₆₉W₁₄P₁₇"], "about": "Plane-wave PAW DFT in VASP 6.6.1, as means over periodic cells of 100 to 120 atoms that learned potentials quenched. The learned potential PET-OMat-S 1.0 mapped the guest's sites and hops. PBEsol chose among them, and relaxed the lowest site and the highest saddle. r²SCAN and RPBE are single points on those structures, scaled to their own volumes of the host, and may themselves prefer others. r²SCAN overstates this host's moments. No value includes vibrations, and the search can miss a lower site or chain. Between the cells of one glass, the activation energy of diffusion has a standard deviation of about 15%. The solution energy's is 0.06 eV for H in alloys and 0.2 eV in nitrides and carbides (of a typical 0.4 eV), 0.2 to 0.3 eV for N, O and F (about 10%), 0.3 to 0.4 eV for B, C and Cl (35 to 50%), and 0.2, 0.45 and 0.7 eV for He, S and Ar (about 20%). Br's is 0.7 eV, as large as its typical value. A smaller difference between two hosts may be chance. This sort of case hasn't been checked against measurements. For H in metallic glasses, the same calculation mostly gave barriers that were too high, by 30 to 80%, and too low a D."}, {"for": ["amorphous Ni₈₀P₂₀"], "about": "Plane-wave PAW DFT in VASP 6.6.1, as means over periodic cells of 100 to 120 atoms that learned potentials quenched. The learned potential PET-MAD-S 1.6 mapped the guest's sites and hops. PBEsol chose among them, and relaxed the lowest site and the highest saddle. r²SCAN and RPBE are single points on those structures, scaled to their own volumes of the host, and may themselves prefer others. r²SCAN overstates this host's moments. No value includes vibrations, and the search can miss a lower site or chain. Between the cells of one glass, the activation energy of diffusion has a standard deviation of about 15%. The solution energy's is 0.06 eV for H in alloys and 0.2 eV in nitrides and carbides (of a typical 0.4 eV), 0.2 to 0.3 eV for N, O and F (about 10%), 0.3 to 0.4 eV for B, C and Cl (35 to 50%), and 0.2, 0.45 and 0.7 eV for He, S and Ar (about 20%). Br's is 0.7 eV, as large as its typical value. A smaller difference between two hosts may be chance. This sort of case hasn't been checked against measurements. For H in metallic glasses, the same calculation mostly gave barriers that were too high, by 30 to 80%, and too low a D."}], "members": [{"member": "amorphous Al₆₀Ti₄₀", "r²SCAN": 2.02, "PBEsol": 2.04, "RPBE": 1.86}, {"member": "amorphous Co₂₀Fe₆₀B₂₀"}, {"member": "amorphous Co₅₀Ti₅₀"}, {"member": "amorphous Co₅₅W₄₅"}, {"member": "amorphous Co₆₉W₁₄P₁₇"}, {"member": "amorphous Ir₄₅Ta₅₅", "r²SCAN": 2.82, "PBEsol": 2.71, "RPBE": 2.62}, {"member": "amorphous MoN", "note": "The mean activation energies are over only 2 of the 3 cells. Its record lists doubts.", "r²SCAN": 3.18, "PBEsol": 3.05, "RPBE": 2.99}, {"member": "amorphous Mo₂C", "note": "The chain is one on which the added C atom itself travels. Trading places with the host's own C wasn't searched, and may be easier. Its record lists doubts.", "r²SCAN": 2.7, "PBEsol": 2.67, "RPBE": 2.51}, {"member": "amorphous Ni₈₀P₂₀"}, {"member": "amorphous Ru₃₇Ta₃₇N₂₆", "note": "Its record lists doubts.", "r²SCAN": 2.09, "PBEsol": 2.06, "RPBE": 1.92}, {"member": "amorphous Ru₅₀Ta₅₀", "r²SCAN": 1.93, "PBEsol": 1.95, "RPBE": 1.79}, {"member": "amorphous Ru₇₀Ta₃₀", "r²SCAN": 1.33, "PBEsol": 1.29, "RPBE": 1.19}, {"member": "amorphous Ru₇₂B₂₈", "note": "Its record lists doubts.", "r²SCAN": 1.71, "PBEsol": 1.75, "RPBE": 1.55}, {"member": "amorphous Ru₈₀P₂₀", "r²SCAN": 1.39, "PBEsol": 1.47, "RPBE": 1.27}, {"member": "amorphous TaC", "note": "The chain is one on which the added C atom itself travels. Trading places with the host's own C wasn't searched, and may be easier. Its record lists doubts.", "r²SCAN": 3.24, "PBEsol": 3.11, "RPBE": 2.96}, {"member": "amorphous TaN", "note": "The mean activation energies are over only 2 of the 3 cells. Its record lists doubts.", "r²SCAN": 4.28, "PBEsol": 4.06, "RPBE": 3.98}, {"member": "amorphous Ta₂N", "note": "Its record lists doubts.", "r²SCAN": 2.74, "PBEsol": 2.66, "RPBE": 2.51}, {"member": "amorphous Ta₃₆Si₁₄N₅₀", "note": "Its record lists doubts.", "r²SCAN": 3.26, "PBEsol": 2.93, "RPBE": 2.92}, {"member": "amorphous Ta₄N", "note": "Its record lists doubts.", "r²SCAN": 2.51, "PBEsol": 2.51, "RPBE": 2.31}, {"member": "amorphous Ta₄N₅", "note": "Its record lists doubts.", "r²SCAN": 4.18, "PBEsol": 3.8, "RPBE": 3.9}, {"member": "amorphous Ta₅₀C₂₅N₂₅", "note": "The chain is one on which the added C atom itself travels. Trading places with the host's own C wasn't searched, and may be easier. Its record lists doubts.", "r²SCAN": 3.34, "PBEsol": 3.1, "RPBE": 2.99}, {"member": "amorphous Ta₅₀N₃₂O₁₈", "note": "The mean activation energies are over only 2 of the 3 cells. Its record lists doubts.", "r²SCAN": 3.61, "PBEsol": 3.66, "RPBE": 3.4}, {"member": "amorphous Ta₅₀Si₂₀N₃₀", "note": "Its record lists doubts.", "r²SCAN": 2.72, "PBEsol": 2.6, "RPBE": 2.48}, {"member": "amorphous Ta₇₅Si₂₅", "note": "Its record lists doubts.", "r²SCAN": 2.62, "PBEsol": 2.58, "RPBE": 2.47}, {"member": "amorphous TiN", "note": "The mean activation energies are over only 1 of the 2 cells. Its record lists doubts.", "r²SCAN": 3.93, "PBEsol": 3.47, "RPBE": 3.32}, {"member": "amorphous TiSi", "note": "Its record lists doubts.", "r²SCAN": 2.3, "PBEsol": 2.23, "RPBE": 2.1}, {"member": "amorphous Ti₃₅Al₁₅N₅₀", "note": "Its record lists doubts.", "r²SCAN": 3.51, "PBEsol": 3.09, "RPBE": 3.1}, {"member": "amorphous Ti₃₅Si₂₂N₄₃", "note": "Its record lists doubts.", "r²SCAN": 2.71, "PBEsol": 2.54, "RPBE": 2.47}, {"member": "amorphous Ti₄₂C₁₇N₄₁", "note": "The chain is one on which the added C atom itself travels. Trading places with the host's own C wasn't searched, and may be easier. Its record lists doubts.", "r²SCAN": 3.16, "PBEsol": 2.9, "RPBE": 2.94}, {"member": "amorphous Ti₄₂Si₈N₅₀", "note": "Its record lists doubts.", "r²SCAN": 3.55, "PBEsol": 3.42, "RPBE": 3.33}, {"member": "amorphous Ti₄₇N₃₃O₂₀", "note": "Its record lists doubts.", "r²SCAN": 4.69, "PBEsol": 4.47, "RPBE": 4.11}, {"member": "amorphous WN", "note": "Its record lists doubts.", "r²SCAN": 3.51, "PBEsol": 3.24, "RPBE": 3.15}, {"member": "amorphous WSi₂", "note": "Its record lists doubts.", "r²SCAN": 2.12, "PBEsol": 2.08, "RPBE": 1.96}, {"member": "amorphous W₂C", "note": "The chain is one on which the added C atom itself travels. Trading places with the host's own C wasn't searched, and may be easier. Its record lists doubts.", "r²SCAN": 2.54, "PBEsol": 2.49, "RPBE": 2.37}, {"member": "amorphous W₂N", "note": "Its record lists doubts.", "r²SCAN": 3.0, "PBEsol": 3.02, "RPBE": 2.84}, {"member": "amorphous W₃₆Si₁₄N₅₀", "note": "The mean activation energies are over only 2 of the 3 cells. Its record lists doubts.", "r²SCAN": 3.59, "PBEsol": 3.17, "RPBE": 3.2}, {"member": "amorphous W₄N", "note": "Its record lists doubts.", "r²SCAN": 2.41, "PBEsol": 2.47, "RPBE": 2.26}, {"member": "amorphous W₆₄B₂₀N₁₆", "note": "Its record lists doubts.", "r²SCAN": 2.73, "PBEsol": 2.81, "RPBE": 2.55}]}]}